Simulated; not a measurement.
{"fragment": "NO", "formula": "NO", "face": "W(110)", "about": "Part of a network of reactions for the thermal atomic layer deposition of W on itself. The slab was cut from the crystal at rev-vdW-DF2's lattice (a = 3.172 Å), and is 6.7 Å thick, with its lowest 50% of atoms held. In rev-vdW-DF2's tests of this slab with Cl, CO and an adatom, a finer k-mesh than the energies' moved an energy of adsorption by up to 0.04 eV (2.1%), a wider cell (where the site was the same) by 0.010 eV (0.5%), and more held layers by 0.02 eV (0.8%), where the percentages are of those energies' mean size.", "method": "Plane-wave PAW DFT. rev-vdW-DF2 made the structures and vibrations, from starts that learned potentials proposed, and r²SCAN+rVV10, optB88-vdW and RPBE are single points on those structures. optB88-vdW is close kin to rev-vdW-DF2, so their agreement shows little, and RPBE has no dispersion, so it binds large fragments too weakly. A star marks what is adsorbed. Each fragment is alone in its cell on a clean face, where a film that grows is crowded and rough. Energies are electronic, with no zero-point energy unless they say so. The slab is W64, with its lowest 32 atoms held, in a cell of 1.14 nm² by 22.5 Å, with a dipole correction. Its k-mesh is 3×3 for structures and 3×3 for energies, which are extrapolated from a Gaussian smearing of 0.2 eV. Each energy had a search for lower electronic states. rev-vdW-DF2's also tested for a magnet, and the other methods have spin only where it found one. Free molecules and solids were relaxed in rev-vdW-DF2 too, in cells and meshes of their own, and each method has one cutoff for them and the slab. Atoms count as bonded within 1.22 times the sum of their covalent radii plus 0.1 Å, and hollows of different stacking aren't told apart. Wavenumbers are with the slab held still, so by the reduced mass the stretch of a bond to one of its atoms is too low, by up to about half where that atom is much the lighter.", "search": "The learned potential PET-MAD relaxed 40 starts, which were made by docking it at random sites. It then tried 16 changes to the lowest. Another learned potential relaxed 48 more starts. DFT relaxed 4 of the proposed structures.", "known_errors": ["Against 9 binding energies of H, O and small molecules on Ru, Rh and Ir, derived from measurements, the mean absolute error was 0.33 eV (29% of the mean size) in rev-vdW-DF2, 0.49 (43%) in r²SCAN+rVV10, 0.33 (29%) in optB88-vdW and 0.29 (25%) in RPBE. In rev-vdW-DF2, all of them were too strong. RPBE's error is mostly that of NH₃ and two alkanes, which it binds too weakly or not at all. In rev-vdW-DF2, 7 differences between them of over 0.2 eV (0.61 on average) were 25% off, and 100% had the right sign. So rev-vdW-DF2 missed our pass mark (0.2 eV and 25%, with differences under 50% off and 85% right in sign). Trends between faces are barely tested. No measured case had a halogen, a precursor or a large ligand, or was on Mo or a compound.", "A random 75 early fragments were searched again, about three times as hard and from another seed. In rev-vdW-DF2 that found a state over 0.1 eV lower (3% of a mean formation energy) in 6 of them, by at most 0.8 eV. The larger ones among them had had about 50 to 65 starts on PET-MAD, where later ones have 112."], "first_starts_that_became_something_else_on_PET-MAD": {"N* + O*": 22}, "adsorption_energy_eV": {"reaction": "NO(g) → NO*", "unpaired_electrons_in_the_gas": 1, "rev-vdW-DF2": -3.78, "r²SCAN+rVV10": -3.95, "optB88-vdW": -3.73, "RPBE": -3.01, "range": "0.94 eV, 26% of their mean size (0.22 eV without RPBE)", "signs": "agree"}, "formation_energy_eV": {"reaction": "NH3(g) + H2O(g) → NO* + 2.5 H2(g)", "rev-vdW-DF2": 0.43, "r²SCAN+rVV10": 0.51, "optB88-vdW": 0.36, "RPBE": 1.09, "range": "0.73 eV, 122% of their mean size (0.15 eV without RPBE)", "signs": "agree"}, "desorption": {"about": "Whole, by detailed balance with an ideal gas, assuming that every collision sticks with no barrier, on 15 sites a nm². It may react sooner. The adsorbate's atoms vibrate harmonically on a rigid slab, with imaginary modes and those under 50 cm⁻¹ raised to that, which understates the entropy of what is loosely bound.", "°C": [200, 300, 400], "rev-vdW-DF2_zero_point_change_on_adsorbing_eV": 0.05, "free_energy_of_adsorption_at_10_Pa_eV": {"rev-vdW-DF2": [-2.53, -2.27, -2.02], "r²SCAN+rVV10": [-2.7, -2.44, -2.18], "optB88-vdW": [-2.48, -2.23, -1.97], "RPBE": [-1.76, -1.5, -1.24]}, "log10_rate_constant_per_s": {"rev-vdW-DF2": [-22.8, -15.9, -11.0], "r²SCAN+rVV10": [-24.6, -17.3, -12.3], "optB88-vdW": [-22.3, -15.4, -10.7], "RPBE": [-14.5, -9.1, -5.2], "range": [10.1, 8.2, 7.1], "range_without_RPBE": [2.3, 1.9, 1.6]}}, "in_rev-vdW-DF2": {"bonded": "N to 3 W; O to 1 W", "bonds_to_the_slab_Å": {"N1–W(s)": [2.03, 2.04, 2.22], "O2–W(s)": [1.97]}, "own_bonds_Å": {"N1–O2": 1.45}, "bader_charge_e": -1.4, "bader_charges_e": {"N1": -0.78, "O2": -0.62}, "work_function_eV": {"clean": 5.02, "with_it": 5.21}, "d_band_centre_of_the_bonded_atoms_when_clean_eV": 0.0, "largest_move_of_a_slab_atom_Å": 0.15, "wavenumbers_cm-1": "156 281 382 499 515 781", "poses_and_their_eV_above_it_on_the_structures_mesh": [["N to 3 W; O to 1 W", 0.0], ["N to 3 W; O to 1 W", 0.34]], "structure_Å": "N1 0.00 0.00 1.31; O2 -0.12 -1.27 2.01; W(s) -1.39 0.81 0.05; W(s) -0.39 -1.86 0.15; W(s) 1.44 0.72 0.07"}, "doubts": ["Some of these results are doubtful; see the notes after them."], "notes_on_the_results": {"doubts": ["In DFT 1 of its 4 starts didn't stay whole, and the lowest of those became N* + O*, so this minimum may be a high and short-lived one, whose energy is no guide to how strongly the face binds it."]}, "run_times": ["a search for a fragment's poses with the learned potential PET-MAD (66 atoms): 107 s on 16 vCPUs (AMD EPYC).", "relaxations with a learned potential, and not DFT (66 atoms): 8 s on one shared H100.", "rev-vdW-DF2 relaxation of a slab, 5 runs (64 to 66 atoms): 78 to 576 s each on 16 vCPUs (AMD EPYC, Intel Xeon).", "rev-vdW-DF2 single point on a slab, with a search for lower electronic states, 3 runs (64 to 66 atoms): 35 to 585 s each on 16 vCPUs (AMD EPYC, Intel Xeon).", "r²SCAN+rVV10 single point on a slab, with a search for lower electronic states, 2 runs (64 to 66 atoms): 147 to 196 s each on 16 vCPUs (AMD EPYC, Intel Xeon).", "optB88-vdW single point on a slab, with a search for lower electronic states, 2 runs (64 to 66 atoms): 39 to 75 s each on 16 vCPUs (AMD EPYC).", "RPBE single point on a slab, with a search for lower electronic states, 2 runs (64 to 66 atoms): 36 to 70 s each on 16 vCPUs (AMD EPYC, Intel Xeon).", "rev-vdW-DF2 force constants of an adsorbate by finite differences in the DFT code (66 atoms): 368 s on 16 vCPUs (AMD EPYC)."]}